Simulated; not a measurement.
{"formula": "InVSbF6", "space_group": "P3", "property": "quasiparticle band gap", "method": {"name": "G₀W₀ from r²SCAN, without phonons or spin–orbit coupling, but for the values that name the coupling", "program": "VASP 6.6.1", "known_error": "In our tests on 16 magnetic insulators of 3d metals, G₀W₀ from r²SCAN missed the measured gap, mostly an optical one, by 0.35 eV on average and by 1.1 at worst, and was usually too narrow."}, "notes": ["The d orbitals of V are filled as in the ground state, but neither r²SCAN nor G₀W₀ has a U.", "The least direct gap is taken within one spin.", "Excitations within a partly filled d shell can absorb light far below this gap.", "VASP gives the quasiparticle levels, in the ground state's magnetic order, and our own scripts extrapolate them in k-points and basis and interpolate them between k-points.", "Coordinates of k are in the reciprocal axes of the conventional cell.", "The remaining notes are on the crystal's structure and ground state.", "r²SCAN+U+rVV10 can choose the wrong magnetic order, or give one to a crystal that really has none."], "caution": "The crystal's structure or ground state is in some doubt; see the notes after the results.", "structure": {"cell": {"a": 5.854, "c": 4.896}, "sites": [["In", "1a", 0, 0, 0], ["V", "1b", "1/3", "2/3", 0.5442], ["Sb", "1c", "2/3", "1/3", 0.4582], ["F", "3d", 0.0687, 0.7336, 0.3378], ["F", "3d", 0.4564, 0.0412, 0.7321]], "relaxed_in": "r²SCAN+U+rVV10 (U = 1 eV on V)", "starting_structure": "a calculated one from the Alexandria database"}, "values": {"band_gap_eV": 3.18, "gap_type": "indirect", "valence_top_at": "A", "conduction_bottom_at": "near k = (0.33, 0.33, 0.02)", "least_direct_gap_eV": 3.27, "least_direct_gap_at": "near k = (0.33, 0.33, 0.02)", "numerical_error_eV": 0.09, "band_gap_with_spin_orbit_eV": 3.07, "band_gap_in_r²SCAN_eV": 1.43, "distance_between_the_two_spins'_valence_tops_eV": 1.97, "distance_between_the_two_spins'_conduction_bottoms_eV": 0.06, "quasiparticle_weight_at_valence_top": 0.69, "quasiparticle_weight_at_conduction_bottom": 0.8}, "ground_state": {"method": "r²SCAN+U+rVV10", "program": "our DFT code", "energy_above_hull_meV_per_atom": 248, "band_gap_eV": 1.85, "band_gap_with_spin_orbit_eV": 1.73, "magnetic_order": "ferromagnetic", "kind_of_order_is_decided_in_this_method": false}, "notes_on_the_results": {"notes": ["Both edges belong to the majority spin.", "The valence top of the majority spin lies 1.97 eV above the other spin's, and the conduction bottom of the majority spin lies 0.06 eV below the other spin's. So either spin may have the conduction bottom, whichever is named here. The two bottoms lie 0.04 eV apart in r²SCAN+U+rVV10 and 0.02 eV apart in r²SCAN.", "By their charge within the atoms' spheres, at the nearest k-points that were calculated, the states at the top are 76% V d, and those at the bottom 15% Sb p. At the bottom, most of the charge lies between the spheres. At the k-points that were calculated, the lowest empty level with 35% or more of its charge in d orbitals lies 1.97 eV above the bottom. It has 54% in them, with most on V. In r²SCAN that margin is 1.46 eV. In these runs r²SCAN's own gap is 1.43 eV. The electrons' permittivity ε∞, in the RPA on r²SCAN's orbitals, is 3.0 on the finest mesh. The quasiparticles' weights Z are 0.69 at the top and 0.80 at the bottom.", "Convergence: meshes of 8 and 12 k-points, with the screening and the empty bands cut off at 100 eV, put the two edge states 2.96 eV apart. Extrapolating the mesh changes that by +0.03 eV, and extrapolating the basis by +0.19 eV. These steps are numerical, and only their sum is G₀W₀'s gap. The basis's effect was found on a coarse mesh, with cutoffs of up to 380 eV, and carried to these states by a fit on their orbitals. The gap's numerical error is about ±0.09 eV, mostly from the basis. The error of the conduction bottoms' distance is about ±0.08 eV.", "With spin–orbit coupling and the spins along c, the gap is 3.07 eV, the two spins' conduction bottoms lie 0.05 eV apart and the lowest empty d level lies 2.10 eV above the bottom. The shifts are those of like states in self-consistent r²SCAN+U, at the edges' k-points and others near them in energy. That run has a U of 4 eV, starts from the collinear filling of the d orbitals, and tries no other.", "The remaining notes are on the crystal's structure and ground state.", "The magnetic order is undecided, since the lowest states are too close to rank with confidence.", "The gap depends on the order: in r²SCAN+U+rVV10 and on the same k-points, another state, with opposed spins and no net moment, has a gap that is 0.11 eV wider."]}, "run_times": {"this_property": ["Our DFT code, r²SCAN+U+rVV10 single point with band energies (9 atoms, 392 k-points, bands at 2 k-points, spin-polarised): 15 s on 16 vCPUs (Intel Xeon)."]}}